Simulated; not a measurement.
{"formula": "BiIn3S4", "space_group": "Cc", "property": "point defect", "of": {"defect": "In on Bi's site"}, "method": {"name": "DD-RSH-CAM supercell at one k-point, with the atoms held where r²SCAN+rVV10 left them after a search in PBEsol, and corrected for its size", "program": "VASP 6.6.1, with our DFT code for the band gap and the permittivities, and pydefect 0.10.1 for the correction"}, "notes": ["Charges from +2 to −2 were calculated, in a supercell of 48 atoms whose images lie 10.4 Å apart. There, at one mean-value k-point, away from Γ, VASP relaxed 16 defect structures with PBEsol, and then, with r²SCAN+rVV10, the best at each charge that the defect held. A relaxation stops, often at its first step in the second functional, once it is predicted to gain under 4 meV more in the first or 8 meV in the second, and that gain is counted. One that runs out of steps may have up to 50 meV left. The size correction (after Kumagai and Oba) uses a static permittivity of 15 to 21 by axis.", "This In has no valence electron left to give once the defect's charge is −2, so at +2 the further holes are on the host's atoms. Only the nearest neighbours are listed, so longer bonds may be left out.", "A shallow level's depth isn't the hybrid's own, since the model takes its mass and permittivity from the study in r²SCAN.", "The remaining notes are on the crystal's structure and ground state.", "With spin–orbit coupling a gap in r²SCAN+rVV10 is usually too narrow, so it needn't be nearer the real one than the gap without."], "caution": "The crystal's structure or ground state is in some doubt; see the notes after the results.", "values": {"host_band_gap_eV": 1.27, "stable_charges": [2, 1, 0], "transition_levels": [{"charges": "+2/+1", "above_valence_band_eV": 1.22, "below_conduction_band_eV": 0.04, "kind": "shallow donor"}, {"charges": "+1/0", "above_valence_band_eV": 1.25, "below_conduction_band_eV": 0.01, "kind": "shallow donor"}]}, "structure": {"cell": {"a": 13.401, "b": 7.148, "c": 8.696, "beta": 102.54}, "sites": [["Bi", "4a", 0, 0.0901, 0], ["In", "4a", 0.0297, 0.3911, 0.7802], ["In", "4a", 0.278, 0.0822, 0.6333], ["In", "4a", 0.3022, 0.3843, 0.287], ["S", "4a", 0.1734, 0.3974, 0.6315], ["S", "4a", 0.1995, 0.0974, 0.3321], ["S", "4a", 0.3701, 0.2204, 0.0705], ["S", "4a", 0.453, 0.2276, 0.7365]], "relaxed_in": "r²SCAN+rVV10", "starting_structure": "a calculated one from the Alexandria database"}, "ground_state": {"method": "r²SCAN+rVV10", "program": "our DFT code", "energy_above_hull_meV_per_atom": 118, "magnetic_order": "none"}, "notes_on_the_results": {"notes": ["VASP then ran DD-RSH-CAM on five of the defect's structures and on the perfect cell, with the atoms held. Those are the states that were stable in r²SCAN or might become so, and the hybrid hasn't tested any other charge. The valence-band top is the perfect cell's highest level, moved by r²SCAN's step from its k-point to the true top, and the gap of 1.3 eV is DD-RSH-CAM's by our DFT code. These values leave out spin–orbit coupling, which narrows the ground state's gap by 0.13 eV. DD-RSH-CAM's share of exact exchange falls from 100% at short range to 10% at long range, which is the inverse of the crystal's electronic permittivity, and is half way between at 0.4 Å.", "As the Fermi level rises through the gap, the defect's charge goes from +2 to +1, then 0. (+2/+1) is shallow: no deeper state of its electron was found, and a hydrogen-like model with a calculated band mass of 0.25 free-electron masses binds it by roughly 0.044 eV. (+1/0) is shallow: no deeper state of its electron was found, and a hydrogen-like model with a calculated band mass of 0.25 free-electron masses binds it by roughly 0.011 eV. No negative state was found to be stable in the gap (though the crossing (+2/−1) lies only 0.19 eV inside the conduction band).", "Counting from the valence-band top, the study from r²SCAN+rVV10's energies, in HSE06's gap of 1.2 eV, has (+2/+1) shallow, about 0.044 eV from the conduction-band bottom by a hydrogen-like model; (+1/0) shallow, about 0.011 eV from the conduction-band bottom by a hydrogen-like model.", "At a charge of +2, it has 3 S at 2.51 to 2.55 Å and 1 In at 2.77 Å, where Bi had 1 S at 2.62 Å and 2 In at 2.89 to 2.96 Å (of which 1 In is now 3.64 Å away), and lies 0.9 Å off the site, and one S atom has moved 1.6 Å towards the defect's site.", "The remaining notes are on the crystal's structure and ground state.", "Spin–orbit coupling narrows the gap in r²SCAN+rVV10 little, if at all. In our tests on such compounds of Pb, Bi or Po, that gap was typically 20 to 30% narrower than HSE06's, which may itself be too wide."], "on_the_method": {"known_error": "This sort of defect wasn't checked systematically, but donors' levels deeper than 0.1 eV were 0.4 eV from measured ones on average, and anion vacancies' 0.2 eV."}}, "run_times": {"this_property": ["Our DFT code, r²SCAN DFPT permittivity and Born charges with their ground state (16 atoms, 72 k-points, 180-point k-mesh for the density and further k-points of its own for the field's response): 3.0 min on 16 vCPUs (AMD EPYC).", "Our DFT code, RPA@r²SCAN dielectric matrix at one q-point with its ground state (16 atoms, 3 k-points, 1,696 empty bands, 150 eV screening cutoff): 94 s on 16 vCPUs (AMD EPYC).", "Our DFT code, DD-RSH-CAM single point (16 atoms, 36 k-points): 3.3 min on 16 vCPUs (AMD EPYC).", "Our DFT code, DD-RSH-CAM's screened stand-in single point with band energies (16 atoms, 36 k-points, bands at 1 k-point): 3.9 min on 16 vCPUs (AMD EPYC).", "Our DFT code, r²SCAN single point, 2 runs (16 atoms): 21 s (30 k-points) and 37 s (120 k-points) on 4 vCPUs (Intel Xeon).", "Our DFT code, r²SCAN single point with band energies, 3 runs (16 atoms): from 15 s (48 k-points, bands at 4 k-points) to 47 s (72 k-points, bands at 22 k-points) on 4 vCPUs, summing to 1.8 min.", "Our DFT code, HSE06 single point with band energies (16 atoms, 36 k-points, bands at 1 k-point): 1.9 min on 16 vCPUs (AMD EPYC).", "Our DFT code, r²SCAN DFPT Γ-point phonons, permittivity and Born charges with their ground state (16 atoms, 72 k-points, 180-point k-mesh for the density and further k-points of its own for the field's response): 5.4 min on 16 vCPUs (Intel Xeon).", "pydefect, finite-size charge corrections, 20 runs: 2 to 3 s each on 4 vCPUs, summing to 42 s.", "Its runs, timed or not, include those on the perfect crystal, and the semilocal search for the defect's structures."]}}